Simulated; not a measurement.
{"formula": "FrAuI3", "space_group": "I4/mmm", "property": "relaxed structure and formation energy", "method": {"name": "r²SCAN+rVV10", "program": "our DFT code", "known_error": "On compounds with a large volume per atom in our tests, it missed measured formation enthalpies by 0.06 eV per atom and volumes by 1.7% on average."}, "notes": ["A learned potential took the relaxation's first steps, and DFT finished it. No distortion of lower symmetry was looked for, except any that an order of spins or orbitals brings, so the crystal may be unstable against one.", "The values with spin–orbit coupling rest on a further run, with no atom moved. All the others leave it out. In our tests on six compounds, our DFT code and VASP differed by 0.01 eV per atom on average in the coupling's effect on the formation energy.", "The hull is built from a list of measured and predicted phases of these elements, in the same method. Most of those were relaxed by a learned potential and then loosely by DFT, which in a few left the potential's cell as it was.", "A label such as Au1 counts that element's sites, in the structure's order.", "The formation energy is relative to bcc Fr (a calculated form, as the solid has never been made), fcc Au and solid I₂.", "Nearly all the compounds of Fr from which the hull is built are copies of like elements' compounds, so a missing competing phase is likelier than usual.", "Francium has no stable isotope, so this crystal is radioactive."], "caution": "Some of these results are doubtful; see the notes after them.", "structure": {"cell": {"a": 8.248, "c": 12.048}, "sites": [["Fr", "4d", 0, 0.5, 0.25], ["Au", "2a", 0, 0, 0], ["Au", "2b", 0, 0, 0.5], ["I", "4e", 0, 0, 0.2171], ["I", "8h", 0.2698, 0.2698, 0]], "relaxed_in": "r²SCAN+rVV10", "before_relaxation": {"source": "a guess, made by putting other elements into another crystal's structure, with its cell estimated from like compounds, by learned potentials and a fit to DFT's volumes", "space_group": "I4/mmm", "cell": {"a": 8.359, "c": 12.314}, "sites": [["Fr", "4d", 0, 0.5, 0.25], ["Au", "2a", 0, 0, 0], ["Au", "2b", 0, 0, 0.5], ["I", "4e", 0, 0, 0.2152], ["I", "8h", 0.2701, 0.2701, 0]]}}, "values": {"formation_energy_eV_per_atom": -0.806, "energy_above_hull_meV_per_atom": 0, "band_gap_eV": 0.6, "gap_is_direct": false, "least_direct_gap_eV": 0.62, "density_g_per_cm3": 6.49, "volume_Å3_per_atom": 40.99, "magnetic_order": "none", "formation_energy_with_spin_orbit_eV_per_atom": -0.791, "band_gap_with_spin_orbit_eV": 0.55, "least_direct_gap_with_spin_orbit_eV": 0.57, "dimensions_of_bonding": 3, "is_polar": false, "nearest_neighbours_Å": {"Au–I": 2.62, "Fr–I": 4.14}, "neighbours": {"Fr": "12 I (4 at 4.14 and 8 at 4.20 Å) [FrI₁₂ cuboctahedron]", "Au1": "6 I (2 at 2.62 and 4 at 3.15 Å, the nearest two 180° apart)", "Au2": "6 I (4 at 2.69 and 2 at 3.41 Å) [AuI₄ square]", "I1": "2 Au at 2.62 and 3.41 Å (180° apart) and 4 Fr at 4.14 Å", "I2": "2 Au at 2.69 and 3.15 Å (180° apart) and 4 Fr at 4.20 Å"}, "lowest_mixture_of_other_formulas": [{"formula": "FrAuI4", "space_group": "C2/c", "share_of_atoms": 0.48, "formation_energy_eV_per_atom": -0.642, "structure_is_by_analogy": true}, {"formula": "Fr3Au2I7", "space_group": "I4/mmm", "share_of_atoms": 0.48, "formation_energy_eV_per_atom": -0.915, "structure_is_by_analogy": true}, {"formula": "Au", "share_of_atoms": 0.04}], "energy_above_that_mixture_meV_per_atom": -59}, "notes_on_the_results": {"notes": ["With a gap as narrow as this crystal's, r²SCAN+rVV10 can put the wrong valley lowest, as it does in Ge.", "Through its 6 I, each Au shares corners with 6 Au (Au–I–Au 180°). That count leaves out Fr.", "Another structure of this formula, one built by analogy with a form of KAuI₃, in space group P4_2/mnm, lies 4 meV per atom above the crystal, which counts as a tie, and has nearly the same volume.", "The relaxed crystal is itself among the listed phases, one built by analogy with a form of CsAuI₃.", "No moments survive from a start with parallel spins.", "The band gap is indirect, from a point near k = (0.43, 0, 0.05) to a point near k = (0.49, 0, 0.01). At their nearest, the two edges' k-points lie 0.05 Å⁻¹ apart. The least direct gap lies at a point near k = (0.46, 0, 0.04). Here k is in the reciprocal axes of the conventional cell.", "Spin–orbit coupling changes the gap by at most a third, and on average narrows the direct gaps by under a third of the least one, so the bands are taken not to be inverted by it.", "In our tests on compounds of Rh, Ir, Pd, Pt or Au with oxygen or a halogen, so narrow a gap in r²SCAN+rVV10 was typically 45 to 65% narrower than HSE06's, which may itself be too wide."]}, "run_times": {"relaxation_and_ground_state": ["The learned potential PET-MAD, first guess at the structure, which DFT may not use (10 atoms): 12 s on 4 vCPUs (AMD EPYC).", "Our DFT code, r²SCAN+rVV10 single point, 3 runs (10 atoms): from 35 s (3×3×3 k-mesh) to 56 s (128 k-points) on 4 vCPUs, summing to 2.2 min.", "Our DFT code, r²SCAN+rVV10 relaxation, 2 runs (10 atoms): 23 s (5×5×5 k-mesh, 2 steps) and 40 s (75 k-points, 7 steps) on 16 vCPUs (AMD EPYC).", "Our DFT code, r²SCAN+rVV10 single point with band energies (10 atoms, 75 k-points, bands at 60 k-points): 26 s on 16 vCPUs (Intel Xeon).", "Our DFT code, r²SCAN+rVV10 single point with band energies, 3 runs (10 atoms, 75 k-points): from 54 s (bands at 11 k-points) to 58 s (bands at 22 k-points) on 4 vCPUs (Intel Xeon), summing to 2.8 min.", "Our DFT code, r²SCAN+rVV10+SOC single point with band energies, 2 runs (10 atoms, 3×3×3 k-mesh): 49 s (bands at 10 k-points) and 7.4 min (with a search for the band edges over many further k-points) on 16 vCPUs (Intel Xeon).", "Together these used 2.9 vCPU-hours."]}}